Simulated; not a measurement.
{"series": "ScCp2Cl* (Cp is cyclopentadienyl, C5H5), on the clean faces of conductors", "what_changes": "the face", "about": "These values are gathered from the members' own records, and the series may have further members that aren't given here. A pair of members is compared in the methods that have both. The methods disagree on it if two put it in opposite orders, each by more than any stated margin, and it's otherwise too close to tell if one is within that margin. Signs are counted likewise. A percentage is null where the mean size is within the margin. Agreement between methods doesn't show that they're right.", "quantities": [{"quantity": "the energy of ScCp2Cl(g) → ScCp2Cl*, in eV", "methods_and_checks": ["Plane-wave PAW DFT. rev-vdW-DF2 made the structures and vibrations, from starts that learned potentials proposed, and r²SCAN+rVV10, optB88-vdW and RPBE are single points on those structures. optB88-vdW is close kin to rev-vdW-DF2, so their agreement shows little, and RPBE has no dispersion, so it binds large fragments too weakly. A star marks what is adsorbed. Each fragment is alone in its cell on a clean face, where a film that grows is crowded and rough. Energies are electronic, with no zero-point energy unless they say so. Against 9 binding energies of H, O and small molecules on Ru, Rh and Ir, derived from measurements, the mean absolute error was 0.33 eV (29% of the mean size) in rev-vdW-DF2, 0.49 (43%) in r²SCAN+rVV10, 0.33 (29%) in optB88-vdW and 0.29 (25%) in RPBE. In rev-vdW-DF2, all of them were too strong. RPBE's error is mostly that of NH₃ and two alkanes, which it binds too weakly or not at all. In rev-vdW-DF2, 7 differences between them of over 0.2 eV (0.61 on average) were 25% off, and 100% had the right sign. So rev-vdW-DF2 missed our pass mark (0.2 eV and 25%, with differences under 50% off and 85% right in sign). Trends between faces are barely tested. No measured case had a halogen, a precursor or a large ligand, or was on Mo or a compound. In all 26 whole reactions that were checked against tabulated enthalpies (of metal halides, carbonyls and RuO₄), all four methods put the way from the gaseous precursor to the film too far uphill, by a mean 1.6 to 1.9 eV a molecule (47% to 57% of the mean size). Their spread doesn't show this error, and how it's shared among the steps is unknown."], "members": [{"member": "Al₃Sc(111)", "rev-vdW-DF2": -1.4, "r²SCAN+rVV10": -1.41, "optB88-vdW": -1.51, "RPBE": -0.16}, {"member": "ScSi(010)", "rev-vdW-DF2": -2.46, "r²SCAN+rVV10": -2.55, "optB88-vdW": -2.58, "RPBE": -0.65}], "agreement": {"margin": 0.05, "all methods but RPBE": {"on_each_member's_sign": {"agree": 2, "disagree": 0}, "on_each_pair's_order": {"agree": 1, "disagree": 0}}, "all methods": {"on_each_member's_sign": {"agree": 2, "disagree": 0}, "on_each_pair's_order": {"agree": 1, "disagree": 0}}, "r²SCAN+rVV10 against rev-vdW-DF2": {"on_each_member's_sign": {"agree": 2, "disagree": 0}, "on_each_pair's_order": {"agree": 1, "disagree": 0}, "mean_difference": -0.05, "mean_absolute_difference_as_percent_of_the_mean_size": 2.6, "mean_absolute_difference_in_changes_between_members_as_percent_of_their_mean_size": 7.5}, "optB88-vdW against rev-vdW-DF2": {"on_each_member's_sign": {"agree": 2, "disagree": 0}, "on_each_pair's_order": {"agree": 1, "disagree": 0}, "mean_difference": -0.115, "mean_absolute_difference_as_percent_of_the_mean_size": 6.0, "mean_absolute_difference_in_changes_between_members_as_percent_of_their_mean_size": 0.9}, "RPBE against rev-vdW-DF2": {"on_each_member's_sign": {"agree": 2, "disagree": 0}, "on_each_pair's_order": {"agree": 1, "disagree": 0}, "mean_difference": 1.52, "mean_absolute_difference_as_percent_of_the_mean_size": 79.0, "mean_absolute_difference_in_changes_between_members_as_percent_of_their_mean_size": 53.8}}}]}